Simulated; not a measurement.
{"formula": "Sr2YPuO6", "space_group": "P2_1/c", "property": "magnetic ordering temperature, exchange couplings and magnons", "method": {"name": "r²SCAN+U (U = 1 eV on Pu) fit to collinear orders' energies, with a classical Monte Carlo", "program": "The DFT code and UppASD 6.0.2", "known_error": "Our tests had too few crystals with such spins to give its error."}, "notes": ["The couplings are from the energies of collinear orders, with the relaxed crystal held. 17 runs were made, in cells of up to 40 atoms. The k-meshes have 16 to 36 points.", "The Curie–Weiss temperature is much rougher than an ordering temperature, and can have the wrong sign where couplings compete.", "With the same couplings, quantum spins S would have mean-field and Curie–Weiss temperatures (S + 1)/S times as large as these classical ones.", "With a U the couplings and magnons may still be too strong. Classical spins order too low, which can hide that in the temperature.", "The remaining notes are on the crystal's structure and ground state.", "r²SCAN+U can choose the wrong magnetic order, or give one to a crystal that really has none."], "caution": "Some of these results are doubtful; see the notes after them.", "structure": {"cell": {"a": 5.935, "b": 6.06, "c": 10.326, "beta": 125.08}, "sites": [["Sr", "4e", 0.2612, 0.0438, 0.7492], ["Y", "2a", 0, 0, 0], ["Pu", "2d", 0.5, 0, 0.5], ["O", "4e", 0.1582, 0.0368, 0.257], ["O", "4e", 0.2633, 0.6997, 0.051], ["O", "4e", 0.357, 0.2133, 0.0552]], "relaxed_in": "r²SCAN+U (U = 1 eV on Pu)", "starting_structure": "a calculated one from the Alexandria database"}, "values": {"neel_temperature_K": null}, "ground_state": {"method": "r²SCAN+U", "program": "dft", "energy_above_hull_meV_per_atom": 0, "magnetic_order": "antiferromagnetic"}, "notes_on_the_results": {"notes": ["Because of the f moments of Pu, none of the figures below is given as a value.", "They are fitted to E = −Σ J e·e over pairs of unit vectors, so a positive J favours parallel spins. There are 6 couplings, out to 8.5 Å, which take in those of longer bonds. The fit has no separate term for one bond within that reach, at 8.48 Å, so its coupling is either missing or taken in by others. The fit misses the energies by 0.00 meV per spin, where those energies span 1.2 meV per spin. The spins are Pu 3.0 μB, by the orders' net moments. Spin–orbit coupling is left out, and the functional describes the f moments of Pu badly, so what follows may be far from the truth.", "The chief couplings in meV, each with the first atom's number of such neighbours and how their spins lie: Pu–Pu +0.01 (2 at 5.94 Å, opposed), +0.06 (4 at 5.99 Å, parallel), +0.04 (4 at 5.99 Å, opposed), +0.11 (2 at 6.06 Å, parallel), −0.15 (2 at 8.45 Å, opposed), −0.33 (2 at 8.48 Å, opposed).", "All of one atom's couplings add up to: Pu +1.25 meV. In such a sum each counts as positive where it favours this order. In the model, parallel spins lie 0.79 meV per spin above this order, with the structure held.", "In the model this order is stable against every small turn, so no spiral, canting or other order lies lower.", "In a classical Monte Carlo (UppASD) it orders at 3.6 K, against 4.8 K in mean field. The order's stiffness depends on distant couplings, which stand in for all longer ones, so the Monte Carlo's figure is rough. The Curie–Weiss temperature is −1.2 K for these classical spins.", "Magnons, by UppASD's linear spin-wave theory without anisotropy: their band is 0.99 meV wide, and long waves travel at 0.51 km/s in the fastest direction and 0.38 in the slowest. But the long waves depend too much on distant couplings for that to be given as a value.", "The remaining notes are on the crystal's structure and ground state.", "The ground state's moments on plutonium are the spins alone, without the orbital moments that spin–orbit coupling brings. The real moments on plutonium, and their order, may be quite different, or they may vanish."]}, "run_times": {"this_property": ["r²SCAN+U single point, 16 runs (spin-polarised): from 41 s (40 atoms, 16 k-points) to 2.3 min (40 atoms, 18 k-points) on 16 vCPUs, summing to 24 min.", "r²SCAN+U single point (20 atoms, 36 k-points, spin-polarised): 2.5 min on 4 vCPUs (Intel Xeon).", "UppASD, classical Heisenberg Monte Carlo temperature scan with the model's ground state and spin waves (4 spins and 32 couplings per cell, supercells of some thousands of spins): 13 s on 16 vCPUs (Intel Xeon).", "Together these used 6.5 vCPU-hours."]}}